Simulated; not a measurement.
{"formula": "Be2TeSe", "space_group": "I-42d", "property": "point defect", "of": {"defect": "interstitial Be"}, "method": {"name": "DD-RSH-CAM supercell at one k-point, with the atoms held where r²SCAN left them after a search in PBEsol, and corrected for its size", "program": "VASP 6.6.1, with our DFT code for the band gap and the permittivities, and pydefect 0.10.1 for the correction"}, "notes": ["Charges from +2 to −2 were calculated, in a supercell of 48 atoms whose images lie 10.1 Å apart. There, at one mean-value k-point, away from Γ, VASP relaxed twelve defect structures with PBEsol, and then, with r²SCAN, the best at each charge that the defect held. A relaxation stops, often at its first step in the second functional, once it is predicted to gain under 4 meV more in the first or 8 meV in the second, and that gain is counted. One that runs out of steps may have up to 50 meV left. The size correction (after Kumagai and Oba) uses a static permittivity of 8.0.", "Each charge's spin was chosen at a k-point that splits degenerate levels, and in PBEsol unless another came close there, so a higher one may be the true one. Only its likeliest places were calculated, so a lower one may have been missed. Only the nearest neighbours are listed, so longer bonds may be left out.", "The remaining notes are on the crystal's structure and ground state.", "The gap in r²SCAN is typically 20 to 30% too narrow, by our tests.", "With spin–orbit coupling a gap in r²SCAN is usually too narrow, so it needn't be nearer the real one than the gap without."], "caution": "Some of these results are doubtful; see the notes after them.", "values": {"host_band_gap_eV": 3.27, "stable_charges": [2, 1, 0, -1], "transition_levels": [{"charges": "+2/+1", "above_valence_band_eV": 1.88, "below_conduction_band_eV": 1.39}, {"charges": "+1/0", "above_valence_band_eV": 1.88, "below_conduction_band_eV": 1.39}, {"charges": "0/-1", "above_valence_band_eV": 3.12, "below_conduction_band_eV": 0.16}]}, "structure": {"cell": {"a": 5.412, "c": 10.811}, "sites": [["Be", "8d", 0.2779, 0.25, 0.125], ["Te", "4a", 0, 0, 0], ["Se", "4b", 0, 0, 0.5]], "relaxed_in": "r²SCAN", "starting_structure": "a calculated one from the Alexandria database"}, "ground_state": {"method": "r²SCAN", "program": "our DFT code", "energy_above_hull_meV_per_atom": 28, "magnetic_order": "none"}, "notes_on_the_results": {"notes": ["VASP then ran DD-RSH-CAM on five of the defect's structures and on the perfect cell, with the atoms held. Those are the states that were stable in r²SCAN or might become so, and the hybrid hasn't tested any other charge. The valence-band top is the perfect cell's highest level, moved by r²SCAN's step from its k-point to the true top, and the gap of 3.3 eV is DD-RSH-CAM's by our DFT code. These values leave out spin–orbit coupling, which narrows the ground state's gap by 0.19 eV. DD-RSH-CAM's share of exact exchange falls from 100% at short range to 16% at long range, which is the inverse of the crystal's electronic permittivity, and is half way between at 0.4 Å.", "As the Fermi level rises through the gap, the defect's charge goes from +2 to +1, then 0, then −1. (+2/+1) lies 1.88 eV above the valence-band top and 1.39 eV below the conduction-band bottom. (+1/0) lies 1.88 eV above the valence-band top and 1.39 eV below the conduction-band bottom. (0/−1) lies 3.12 eV above the valence-band top and 0.16 eV below the conduction-band bottom.", "Counting from the valence-band top, the study from r²SCAN's energies, in HSE06's gap of 3.0 eV, has (+2/+1) at 1.61 eV; (+1/0) at 1.74 eV; (0/−1) at 2.90 eV. That puts (+2/+1) 1.34 eV, (+1/0) 1.21 eV and (0/−1) 0.05 eV below HSE06's conduction-band bottom.", "At a charge of +2, it has 2 Se at 2.24 Å, 2 Te at 2.45 Å and 1 Be at 2.55 Å. At a charge of +1, with one unpaired electron and 46% of the atoms' spin on one Be, it has 4 Be at 2.27 to 2.58 Å, 1 Se at 2.37 Å and 2 Te at 2.47 to 2.70 Å. At a charge of 0, it has 3 Be at 2.06 to 2.39 Å, 1 Se at 2.25 Å and 2 Te at 2.40 to 2.49 Å, and one Be atom has moved 1.0 Å towards it. At a charge of −1, with one unpaired electron and 68% of the atoms' spin on two Be, it has 3 Be at 2.02 to 2.09 Å and 2 Te at 2.29 to 2.35 Å, and 2 Be atoms have moved 0.8 to 0.9 Å towards it.", "At a charge of −1 the defect has more electrons than its kind usually holds. The extra electrons may be trapped on the host's atoms beside it, and no run shows whether they would be lower if trapped far away.", "The charge +1 is stable by only 0.01 eV, which is within this method's error, so it may not be stable at all."], "on_the_method": {"known_error": "This sort of defect wasn't checked systematically, but donors' levels deeper than 0.1 eV were 0.4 eV from measured ones on average, and anion vacancies' 0.2 eV."}}, "run_times": {"this_property": ["Our DFT code, r²SCAN DFPT permittivity and Born charges with their ground state (8 atoms, 5×5×5 k-mesh, further k-points of its own for the field's response): 13 s on 16 vCPUs (AMD EPYC).", "Our DFT code, RPA@r²SCAN dielectric matrix at one q-point with its ground state (8 atoms, 4 k-points, 661 empty bands, 150 eV screening cutoff): 12 s on 16 vCPUs (AMD EPYC).", "Our DFT code, DD-RSH-CAM single point (8 atoms, 75 k-points): 25 s on 16 vCPUs (AMD EPYC).", "Our DFT code, DD-RSH-CAM's screened stand-in single point with band energies (8 atoms, 75 k-points, bands at 1 k-point): 36 s on 16 vCPUs (AMD EPYC).", "Our DFT code, r²SCAN single point (8 atoms, 75 k-points): 6 s on 4 vCPUs (Intel Xeon Platinum 8375C).", "Our DFT code, HSE06 single point with band energies (8 atoms, 75 k-points, bands at 1 k-point): 41 s on 16 vCPUs (AMD EPYC).", "Our DFT code, r²SCAN single point with band energies (8 atoms, 147 k-points, bands at 4 k-points): 9 s on 4 vCPUs (AMD EPYC).", "Our DFT code, r²SCAN DFPT Γ-point phonons, permittivity and Born charges with their ground state (8 atoms, 5×5×5 k-mesh, further k-points of its own for the field's response): 16 s on 16 vCPUs (AMD EPYC).", "pydefect, finite-size charge corrections, 18 runs: 2 to 4 s each on 4 vCPUs (AMD EPYC), summing to 44 s.", "Its runs, timed or not, include those on the perfect crystal, and the semilocal search for the defect's structures."]}}